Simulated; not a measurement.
{"formula": "Ca2In5Bi", "space_group": "Pbam", "property": "orbital make-up of the electronic states", "method": {"name": "r²SCAN, with Löwdin's projections of the states", "program": "our DFT code", "known_error": "In our tests on 61 crystals, our DFT code and VASP agreed within 0.05 eV on a centre and 1 point on a share nine times in ten, but another choice of orbitals often changes a share by 10 to 60% of itself, and typically moves a centre by 0.1 eV, or by 0.3 for an early metal's d and 0.7 for a metal's p."}, "notes": ["Our DFT code projects the states on free atoms' orbitals, made orthogonal by Löwdin's method, and our own script averages over energy, so counts and shares are approximate.", "A shell's centre is the mean energy of the middle 80% of its filled states, over all its element's atoms, and its marks are the means around their 10% and 90% points. Its count includes its share of the bonds, so a formally empty shell has one too.", "Energies are from the Fermi level, and states are counted down to −17 eV. A shell may have gaps between its marks, so its centre is a mean and needn't be a level. Weight in a distant band can pull a mark far out, and the centre too.", "Densities of states are of both spins, and are converged to about 5%, except beside narrow peaks and in dips. Those at the Fermi level are averaged over about 0.1 eV, so beside a steep edge they take in its tail.", "The rest of the states lies in shells that aren't named, such as most elements' outer s, or in no orbital, as between the atoms. Most metals' empty p shells aren't projected on, so their neighbours' counts and shares take in part of that weight.", "The empty d shell of Ca is projected on for the shares, and not for the counts.", "The d shell of Ca is wide enough to take in part of the neighbours' states, so its weight at the Fermi level can be too high.", "These states are calculated without spin–orbit coupling, which would split Bi 6p and In 5p."], "values": {"filled_shells": {"In 5s": {"electrons_per_atom": 1.4, "centre_eV": -5.03, "lower_mark_eV": -7.8, "upper_mark_eV": -1.4}, "In 5p": {"electrons_per_atom": 2.1, "centre_eV": -2.81, "lower_mark_eV": null, "upper_mark_eV": -0.5}, "Bi 6s": {"electrons_per_atom": 1.8, "centre_eV": -10.92, "lower_mark_eV": -11.5, "upper_mark_eV": -5.1}, "Bi 6p": {"electrons_per_atom": 3.6, "centre_eV": -2.62, "lower_mark_eV": -5.6, "upper_mark_eV": -0.8}}, "states_at_the_fermi_level_per_eV_per_atom": 0.43, "mean_states_per_eV_per_atom_in_ranges_from_the_fermi_level": {"−1.5 to 0 eV": 0.45, "−0.3 to 0 eV": 0.49, "0 to 0.3 eV": 0.42, "0 to 1.5 eV": 0.44}, "shares_at_the_fermi_level_percent": {"In 5p": 51, "Ca 3d": 20, "In 5s": 15, "Bi 6p": 9, "Bi 6s": 1, "the rest": 4}, "states_at_the_fermi_level_per_eV_per_atom_of_its_element": {"Ca 3d": 0.35, "In 5s": 0.1, "In 5p": 0.36, "Bi 6s": 0.047, "Bi 6p": 0.3}}, "structure": {"cell": {"a": 6.764, "b": 13.533, "c": 4.681}, "sites": [["Ca", "4g", 0.2303, 0.3799, 0], ["In", "2b", 0, 0, 0.5], ["In", "4g", 0.2217, 0.1345, 0], ["In", "4h", 0.0249, 0.7531, 0.5], ["Bi", "2d", 0, 0.5, 0.5]], "relaxed_in": "r²SCAN", "starting_structure": "a calculated one from the Alexandria database"}, "ground_state": {"method": "r²SCAN", "program": "our DFT code", "energy_above_hull_meV_per_atom": 50, "magnetic_order": "none"}, "notes_on_the_results": {"notes": ["Part of In 5p lies far down, among the s bands, which pull its lower mark down to −7.2 eV, so that isn't given as a value.", "Within 1.5 eV of the Fermi level the density of states, per eV and atom and averaged over about 0.1 eV, is highest (0.55) at +1.45 eV. Within 1.5 eV of the Fermi level it is lowest (0.33) at +1.10 eV."]}, "run_times": {"this_property": ["Our DFT code, r²SCAN single point with density of states, 2 runs (16 atoms, 144 k-points, 700-point k-mesh for the density of states): 53 to 56 s each on 16 vCPUs (AMD EPYC).", "Of these, the runs added for the analysis of the shells (methods run: r²SCAN) used 14 vCPU-minutes.", "Of these, the runs added for the analysis of the Fermi level (methods run: r²SCAN) used 15 vCPU-minutes.", "A calculation may also rest on runs that weren't added for it."]}}